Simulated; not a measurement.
{"formula": "Cr8Ir", "space_group": "I4/mmm", "property": "electric field gradients and quadrupole couplings", "method": {"name": "r²SCAN", "program": "dft", "known_error": "These runs use the DFT code's usual PAW data, as the ground state did."}, "notes": ["The gradients are for atoms at rest. Vzz is the tensor's principal value of largest size. A coupling is the size of eQVzz/h, for the isotope's tabulated quadrupole moment Q (Stone, IAEA, INDC(NDS)-0833, 2021). A site's number counts its element's sites in the structure's order.", "Spin–orbit coupling is left out, which can move the gradients at and beside Ir. In our tests it moved some heavy elements' by next to nothing, and Bi's in Bi₂Se₃ by over half.", "The gradients are those of the magnetic state, whose order, uneven filling of the orbitals or slight distortion can give a site a gradient or an asymmetry that the structure's symmetry forbids. Where it makes a site's atoms differ, the largest is given. An NQR line leaves out the hyperfine field of that order, which would split it.", "The remaining notes are on the crystal's structure and ground state.", "r²SCAN puts the magnetic metals Cr, Fe and Co too low in energy beside many of their compounds, so one that has been made can seem unstable, most of all where that element is among its competing phases.", "r²SCAN can give a metal moments that are too large, or that the real one lacks, and can choose the wrong order.", "r²SCAN's large moments on Cr made several metals' volumes over 5% too large in our tests."], "caution": "Some of these results are doubtful; see the notes after them.", "values": {"sites": {"Cr1": {"Vzz_1e21_V_per_m2": -1.48, "asymmetry": 0.91, "isotope": "53Cr", "quadrupole_coupling_size_MHz": 5.36, "highest_NQR_line_MHz": 3.02}, "Cr2": {"Vzz_1e21_V_per_m2": -0.37, "asymmetry": 0.87, "isotope": "53Cr", "quadrupole_coupling_size_MHz": 1.33, "highest_NQR_line_MHz": 0.746}, "Ir": {"Vzz_1e21_V_per_m2": 7.44, "asymmetry": 0.0, "Vzz_axis": "along c", "isotope": "191Ir", "quadrupole_coupling_size_MHz": 147, "highest_NQR_line_MHz": 73.4}}}, "structure": {"cell": {"a": 8.928, "c": 2.976}, "sites": [["Cr", "8h", 0.3298, 0.3298, 0], ["Cr", "8i", 0.332, 0, 0], ["Ir", "2a", 0, 0, 0]], "relaxed_in": "r²SCAN", "starting_structure": "a calculated one from the Alexandria database"}, "ground_state": {"method": "r²SCAN", "program": "dft", "energy_above_hull_meV_per_atom": 61, "magnetic_order": "antiferromagnetic"}, "notes_on_the_results": {"notes": ["By Löwdin's projections in the DFT code, Ir's d orbitals hold 8.01 electrons, and dxy + dx²−y² − (dxz + dyz)/2 − dz² is +0.08, with z along the axis of Vzz. These counts move charge from anions to cations, so they compare only between sites with like neighbours, and to about 0.03 electron. A positive imbalance makes Vzz more positive, but uneven p orbitals, which aren't counted, often outweigh it.", "The gradient at Ir is less sure than the known error says.", "At Cr1 and Cr2, a coarser mesh of k-points may change the gradient by up to a quarter, or by 0.04 × 10²¹ V/m² where it is small.", "Where the asymmetry is near 1, Vzz's sign and axis say little."]}, "run_times": {"this_property": ["r²SCAN single point with electric field gradients (18 atoms, 750 k-points, spin-polarised): 93 s on 16 vCPUs (Intel Xeon).", "r²SCAN single point with electric field gradients on a coarser k-mesh as a check (18 atoms, 352 k-points, spin-polarised): 1.7 min on 4 vCPUs (Intel Xeon).", "r²SCAN single point (18 atoms, 352 k-points, spin-polarised): 49 s on 16 vCPUs (Intel Xeon).", "Together these used 45 vCPU-minutes."]}}